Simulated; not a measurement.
{"material": "AgMg(110) on Hf-ended SrHfO₃(101) (orthorhombic perovskite structure)", "family": "metal films on oxides and halides", "design": {"metal": "AgMg(110)", "substrate": "SrHfO3(101):Hf"}, "interface": "AgMg(110) on Hf-ended SrHfO₃(101) (orthorhombic perovskite structure)", "metal_structure": "caesium chloride", "model": "A clean film on a clean face, at 0 K. It is strained to a common cell with at least six of its atoms to a layer, and never to a smaller one or a multiple of that, even where the two lattices match, so it usually meets the face at many different sites. The work of adhesion is the work to part them, or twice the metal's surface energy if that is less. The contact angle follows from it by the Young–Dupré equation.", "method": "r²SCAN+rVV10 with PAW at 450 eV, in the DFT code. The learned potential PET-MAD searched for the face's reconstruction and the film's placing, and DFT relaxed the lowest that it found, with the ceramic's lower half held and the film's outer layers rigid. There is no dipole correction. Each material's crystal and surface energy, and an insulator's band edges, were calculated once beforehand, and aren't among this design's timed runs.", "check_against_measurements": {"summary": "The work of adhesion was compared with published wetting, mostly read at second hand (Harding 1970, Ogino 1973, Li 1992, Gladkikh 2015, and others). Nearly all is of liquid drops, whose works were divided by 0.78, the median ratio of the liquids' measured tensions to the calculated surface energies. On 46 pairs, changes were 0.73 J/m² off, against 0.84 for predicting none, but changes of substrate alone were no better than predicting none, and Fe, Co and Ni on silica came out about 1 J/m² too low. So the least change is supported only for a change of metal. A single contact angle, fitted to all pairs, does better, at 0.60. Pairs that reacted in the laboratory were left out, though some are allowed here, such as Ti on MgO. The angle was not scored, and the height and the barrier are unchecked. Three pairs that were found later, on Y₂O₃ and BaTiO₃, were missed by 0.4 to 0.6 J/m², and leave those figures nearly as they are. Only 16 of the listed crystals were compared, so the rest are unchecked, as are films of Sb, Bi and compounds.", "properties": {"work of adhesion": {"bar": "missed, with an error in a change of 0.73 J/m² where at most 0.45 was allowed, and 73% of signs right where 80% were needed", "least_change_taken_as_resolved": "0.8 J/m²"}}, "failed": {"a work of adhesion's change between two substrates": "an error in a change of 0.68 J/m², against a bar of 0.45 and 0.60 for predicting no change"}}, "warnings": ["This face's ending names its highest atoms, or an ionic crystal's highest cation, which needn't make up its whole outer plane.", "The film is perfectly ordered, and none of its elements is let gather at a face. Its contact angle is only formal."], "work_of_adhesion_J_per_m2": 1.09, "work_to_part_J_per_m2": 1.09, "work_to_part_before_sides_relax_J_per_m2": 1.74, "work_to_part_by_PET_MAD_J_per_m2": 0.78, "given_back_as_sides_relax_J_per_m2": {"film": 0.25, "ceramic": 0.41}, "contact_angle_degrees": 90, "metal_surface_energy_J_per_m2": 1.09, "ceramic_surface_energy_mean_of_both_faces_J_per_m2": 1.5, "first_layer_above_highest_ceramic_atom_angstrom": 2.12, "first_layer_to_nearest_ceramic_atom": {"Ag–O": {"least_angstrom": 3.18, "mean_angstrom": 3.33, "film_atoms": 9, "film_atoms_near_the_least": 8, "near_means_within_angstrom": 0.35}, "Ag–Hf": {"least_angstrom": 3.15, "mean_angstrom": 3.42, "film_atoms": 9, "film_atoms_near_the_least": 6, "near_means_within_angstrom": 0.35}, "Ag–Sr": {"least_angstrom": 5.09, "mean_angstrom": 5.35, "film_atoms": 9, "film_atoms_near_the_least": 7, "near_means_within_angstrom": 0.35}, "Mg–O": {"least_angstrom": 2.03, "mean_angstrom": 2.64, "film_atoms": 9, "film_atoms_near_the_least": 5, "near_means_within_angstrom": 0.35}, "Mg–Hf": {"least_angstrom": 2.97, "mean_angstrom": 3.17, "film_atoms": 9, "film_atoms_near_the_least": 8, "near_means_within_angstrom": 0.35}, "Mg–Sr": {"least_angstrom": 3.91, "mean_angstrom": 4.75, "film_atoms": 9, "film_atoms_near_the_least": 4, "near_means_within_angstrom": 0.35}}, "in_the_top_angstrom_of_a_cell_of_the_bare_face": "8 O and 4 Hf", "area_angstrom2": 132.8, "film_principal_strains": [0.0107, -0.0451], "angle_as_laid_between_film_shortest_in_plane_bond_and_face_shortest_repeat_degrees": 0.0, "k_mesh": [3, 2, 1], "electron_barrier_with_HSE06_edges_eV": 2.01, "ceramic_HSE06_gap_on_its_mesh_eV": 5.88, "barrier_range_over_the_middle_atoms_eV": 0.23, "barrier_definition": "The bulk's HSE06 conduction edge, lined up on the electrostatic potential at the slab's middle atoms, less the slab's r²SCAN+rVV10 Fermi level. The range is the span of those atoms' line-ups. That span is between single sites of a thin, relaxed slab, and isn't the mean's error. In 173 test designs the innermost atoms alone moved the mean by at most about 0.25 eV.", "bulk_HSE06_and_r2SCAN_edges_seconds_on_16_CPUs": 79, "crystals": ["SrHfO₃ is indexed in Pnma, with a = 5.781 Å, b = 8.139 Å, c = 5.754 Å, as DFT relaxed it. It started from the Materials Project's entry mp-3378, which PET-MAD relaxed first.", "AgMg is indexed in Pm-3m, with a = 3.288 Å, as DFT relaxed it. It started from the Crystallography Open Database's entry 1509456, which PET-MAD relaxed first."], "structure_relaxed_by_PET_MAD": {"cell_angstrom": [[0.0, -8.139, 0.0], [16.313, 0.0, 0.0], [0.0, 0.0, 31.172]], "elements": ["O", "O", "O", "O", "O", "O", "O", "O", "Hf", "Hf", "Hf", "Hf", "Hf", "Hf", "Hf", "Hf", "O", "O", "O", "O", "O", "O", "O", "O", "Sr", "Sr", "Sr", "Sr", "O", "O", "O", "O", "O", "O", "O", "O", "Sr", "Sr", "Sr", "Sr", "O", "O", "O", "O", "O", "O", "O", "O", "Hf", "Hf", "Hf", "Hf", "Hf", "Hf", "Hf", "Hf", "O", "O", "O", "O", "O", "O", "O", "O", "Sr", "Sr", "Sr", "Sr", "O", "O", "O", "O", "O", "O", "O", "O", "Sr", "Sr", "Sr", "Sr", "O", "O", "O", "O", "O", "O", "O", "O", "Hf", "Hf", "Hf", "Hf", "Hf", "Hf", "Hf", "Hf", "O", "O", "O", "O", "O", "O", "O", "O", "Sr", "Sr", "Sr", "Sr", "O", "O", "O", "O", "O", "O", "O", "O", "Sr", "Sr", "Sr", "Sr", "Mg", "Mg", "Mg", "Mg", "Mg", "Mg", "Mg", "Mg", "Mg", "Ag", "Ag", "Ag", "Ag", "Ag", "Ag", "Ag", "Ag", "Ag", "Mg", "Mg", "Mg", "Mg", "Mg", "Mg", "Mg", "Mg", "Mg", "Ag", "Ag", "Ag", "Ag", "Ag", "Ag", "Ag", "Ag", "Ag", "Mg", "Mg", "Mg", "Mg", "Mg", "Mg", "Mg", "Mg", "Mg", "Ag", "Ag", "Ag", "Ag", "Ag", "Ag", "Ag", "Ag", "Ag", "Mg", "Mg", "Mg", "Mg", "Mg", "Mg", "Mg", "Mg", "Mg", "Ag", "Ag", "Ag", "Ag", "Ag", "Ag", "Ag", "Ag", "Ag"], "positions_angstrom": [[9.918, -2.093, 16.118], [2.268, -2.075, 16.134], [12.275, -4.114, 15.548], [4.117, -4.107, 16.317], [12.279, -8.123, 16.148], [4.124, -8.102, 15.506], [14.69, -6.07, 16.038], [6.032, -6.06, 16.076], [10.184, -0.007, 15.759], [2.119, -0.029, 15.631], [14.376, -8.178, 15.745], [6.139, -8.127, 15.626], [14.29, -4.062, 15.603], [6.237, -3.996, 15.64], [10.262, -4.075, 15.608], [2.011, -4.123, 15.646], [14.287, -2.042, 15.34], [6.109, -2.009, 15.256], [8.18, 0.029, 15.379], [0.071, -0.108, 15.39], [8.174, -4.1, 15.262], [0.068, -3.978, 15.277], [10.214, -6.116, 15.365], [2.07, -6.124, 15.267], [12.223, -6.128, 13.764], [4.097, -6.141, 13.701], [-0.046, -6.134, 13.757], [8.185, -6.129, 13.725], [10.38, -3.67, 13.66], [2.421, -3.771, 13.72], [10.501, -0.335, 13.765], [2.185, -0.416, 13.664], [14.045, -7.832, 13.761], [6.059, -7.726, 13.663], [14.157, -4.469, 13.657], [5.798, -4.342, 13.716], [8.302, -2.001, 13.686], [0.108, -2.023, 13.653], [12.382, -2.044, 13.615], [4.205, -1.995, 13.582], [14.498, -2.039, 12.031], [6.365, -2.026, 12.02], [8.187, -4.354, 11.873], [0.058, -4.343, 11.881], [8.224, -7.875, 11.86], [0.027, -7.867, 11.873], [10.529, -6.104, 11.926], [2.378, -6.116, 11.885], [14.324, -0.014, 11.616], [6.191, -0.005, 11.605], [10.243, -0.01, 11.617], [2.062, -0.014, 11.606], [10.224, -4.058, 11.606], [2.086, -4.07, 11.608], [14.337, -4.068, 11.604], [6.166, -4.05, 11.608], [9.931, -2.028, 11.388], [1.771, -2.047, 11.384], [12.28, -0.274, 11.431], [4.126, -0.265, 11.483], [12.28, -3.806, 11.445], [4.123, -3.798, 11.378], [14.101, -6.115, 11.306], [5.945, -6.097, 11.306], [16.295, -6.105, 9.743], [8.139, -6.105, 9.743], [12.169, -6.105, 9.701], [4.013, -6.105, 9.701], [14.565, -3.755, 9.592], [6.409, -3.755, 9.592], [14.565, -0.316, 9.592], [6.409, -0.316, 9.592], [10.022, -7.838, 9.585], [1.866, -7.838, 9.585], [10.022, -4.372, 9.586], [1.866, -4.372, 9.586], [12.403, -2.035, 9.549], [4.247, -2.035, 9.549], [8.297, -2.035, 9.475], [0.141, -2.035, 9.475], [10.555, -2.035, 7.832], [2.399, -2.035, 7.832], [12.292, -4.447, 7.738], [4.136, -4.447, 7.738], [12.293, -7.763, 7.739], [4.136, -7.763, 7.739], [14.728, -6.105, 7.79], [6.572, -6.105, 7.79], [10.256, -8.119, 7.498], [2.1, -8.119, 7.498], [10.256, -4.092, 7.498], [2.1, -4.092, 7.498], [14.327, -0.013, 7.513], [6.171, -0.013, 7.513], [14.327, -4.058, 7.513], [6.171, -4.058, 7.513], [13.905, -2.035, 7.35], [5.749, -2.035, 7.35], [8.219, -0.373, 7.348], [0.062, -0.373, 7.348], [8.219, -3.698, 7.348], [0.062, -3.698, 7.348], [9.945, -6.105, 7.154], [1.788, -6.105, 7.154], [12.31, -6.105, 5.717], [4.154, -6.105, 5.717], [16.077, -6.105, 5.688], [7.92, -6.105, 5.688], [10.437, -3.724, 5.5], [2.281, -3.724, 5.5], [10.438, -0.348, 5.5], [2.281, -0.348, 5.5], [14.201, -7.808, 5.519], [6.045, -7.808, 5.519], [14.201, -4.402, 5.519], [6.045, -4.402, 5.519], [8.526, -2.035, 5.574], [0.37, -2.035, 5.574], [12.217, -2.036, 5.59], [4.061, -2.036, 5.59], [10.326, -13.6, 18.678], [12.28, -8.166, 18.191], [15.768, -13.989, 17.759], [14.382, -10.847, 18.673], [17.551, -8.522, 18.727], [21.002, -13.81, 17.542], [19.939, -10.671, 17.562], [23.264, -7.97, 18.787], [8.889, -10.51, 17.877], [9.656, -8.092, 18.902], [11.527, -11.052, 18.787], [14.883, -8.161, 18.91], [13.209, -13.469, 18.818], [17.084, -11.527, 18.657], [20.43, -8.159, 18.677], [18.416, -14.024, 18.596], [22.518, -10.638, 18.623], [23.903, -13.109, 18.664], [8.564, -6.721, 21.04], [10.559, -9.555, 21.017], [14.022, -6.823, 21.078], [12.296, -12.261, 21.101], [16.018, -9.653, 21.044], [19.448, -6.946, 21.012], [17.832, -12.421, 21.072], [21.426, -9.488, 20.992], [23.06, -12.141, 21.057], [11.345, -6.82, 20.92], [13.242, -9.552, 20.905], [16.701, -6.849, 20.911], [15.068, -12.348, 20.966], [18.791, -9.872, 20.691], [22.098, -6.566, 20.77], [20.439, -12.294, 20.011], [24.185, -9.55, 20.928], [9.523, -12.159, 20.956], [10.469, -13.628, 23.347], [12.281, -8.202, 23.347], [15.906, -13.628, 23.347], [14.094, -10.915, 23.347], [17.719, -8.202, 23.347], [21.344, -13.628, 23.347], [19.531, -10.915, 23.347], [23.156, -8.202, 23.347], [8.656, -10.915, 23.347], [9.562, -8.202, 23.347], [11.375, -10.915, 23.347], [15.0, -8.202, 23.347], [13.187, -13.628, 23.347], [16.812, -10.915, 23.347], [20.438, -8.202, 23.347], [18.625, -13.628, 23.347], [22.25, -10.915, 23.347], [24.062, -13.628, 23.347], [8.656, -6.846, 25.672], [10.469, -9.559, 25.672], [14.094, -6.846, 25.672], [12.281, -12.272, 25.672], [15.906, -9.559, 25.672], [19.531, -6.846, 25.672], [17.719, -12.272, 25.672], [21.344, -9.559, 25.672], [23.156, -12.272, 25.672], [11.375, -6.846, 25.672], [13.187, -9.559, 25.672], [16.812, -6.846, 25.672], [15.0, -12.272, 25.672], [18.625, -9.559, 25.672], [22.25, -6.846, 25.672], [20.438, -12.272, 25.672], [24.062, -9.559, 25.672], [9.562, -12.272, 25.672]]}, "structure_relaxed_by_DFT": {"cell_angstrom": [[0.0, -8.139, 0.0], [16.313, 0.0, 0.0], [0.0, 0.0, 31.172]], "elements": ["O", "O", "O", "O", "O", "O", "O", "O", "Hf", "Hf", "Hf", "Hf", "Hf", "Hf", "Hf", "Hf", "O", "O", "O", "O", "O", "O", "O", "O", "Sr", "Sr", "Sr", "Sr", "O", "O", "O", "O", "O", "O", "O", "O", "Sr", "Sr", "Sr", "Sr", "O", "O", "O", "O", "O", "O", "O", "O", "Hf", "Hf", "Hf", "Hf", "Hf", "Hf", "Hf", "Hf", "O", "O", "O", "O", "O", "O", "O", "O", "Sr", "Sr", "Sr", "Sr", "O", "O", "O", "O", "O", "O", "O", "O", "Sr", "Sr", "Sr", "Sr", "O", "O", "O", "O", "O", "O", "O", "O", "Hf", "Hf", "Hf", "Hf", "Hf", "Hf", "Hf", "Hf", "O", "O", "O", "O", "O", "O", "O", "O", "Sr", "Sr", "Sr", "Sr", "O", "O", "O", "O", "O", "O", "O", "O", "Sr", "Sr", "Sr", "Sr", "Mg", "Mg", "Mg", "Mg", "Mg", "Mg", "Mg", "Mg", "Mg", "Ag", "Ag", "Ag", "Ag", "Ag", "Ag", "Ag", "Ag", "Ag", "Mg", "Mg", "Mg", "Mg", "Mg", "Mg", "Mg", "Mg", "Mg", "Ag", "Ag", "Ag", "Ag", "Ag", "Ag", "Ag", "Ag", "Ag", "Mg", "Mg", "Mg", "Mg", "Mg", "Mg", "Mg", "Mg", "Mg", "Ag", "Ag", "Ag", "Ag", "Ag", "Ag", "Ag", "Ag", "Ag", "Mg", "Mg", "Mg", "Mg", "Mg", "Mg", "Mg", "Mg", "Mg", "Ag", "Ag", "Ag", "Ag", "Ag", "Ag", "Ag", "Ag", "Ag"], "positions_angstrom": [[9.914, -2.076, 16.071], [2.291, -2.069, 16.106], [12.287, -4.087, 15.496], [4.124, -4.105, 16.326], [12.288, -8.126, 16.076], [4.134, -8.072, 15.484], [14.707, -6.075, 15.997], [6.042, -6.057, 16.059], [10.186, -0.002, 15.728], [2.13, -0.022, 15.613], [14.397, -8.177, 15.716], [6.147, -8.136, 15.614], [14.307, -4.056, 15.588], [6.239, -4.004, 15.626], [10.275, -4.068, 15.593], [2.029, -4.114, 15.622], [14.324, -2.039, 15.304], [6.108, -2.012, 15.237], [8.184, 0.035, 15.332], [0.088, -0.106, 15.335], [8.179, -4.092, 15.247], [0.085, -3.976, 15.246], [10.215, -6.107, 15.348], [2.086, -6.117, 15.239], [12.232, -6.127, 13.776], [4.109, -6.156, 13.69], [-0.043, -6.133, 13.756], [8.181, -6.127, 13.727], [10.382, -3.655, 13.64], [2.439, -3.762, 13.696], [10.515, -0.331, 13.734], [2.209, -0.42, 13.641], [14.047, -7.829, 13.73], [6.061, -7.728, 13.644], [14.166, -4.48, 13.639], [5.798, -4.344, 13.7], [8.317, -2.0, 13.692], [0.125, -2.023, 13.65], [12.397, -2.044, 13.626], [4.218, -1.994, 13.565], [14.517, -2.041, 12.013], [6.385, -2.028, 12.003], [8.194, -4.366, 11.856], [0.069, -4.35, 11.862], [8.231, -7.858, 11.838], [0.037, -7.859, 11.854], [10.55, -6.101, 11.911], [2.396, -6.117, 11.867], [14.327, -0.01, 11.622], [6.2, -0.004, 11.609], [10.254, -0.011, 11.621], [2.07, -0.017, 11.607], [10.232, -4.055, 11.609], [2.096, -4.07, 11.611], [14.343, -4.072, 11.609], [6.172, -4.054, 11.614], [9.935, -2.026, 11.363], [1.784, -2.048, 11.358], [12.289, -0.272, 11.395], [4.136, -0.27, 11.459], [12.287, -3.801, 11.424], [4.132, -3.798, 11.352], [14.107, -6.114, 11.284], [5.943, -6.098, 11.296], [16.295, -6.105, 9.743], [8.139, -6.105, 9.743], [12.169, -6.105, 9.701], [4.013, -6.105, 9.701], [14.565, -3.755, 9.592], [6.409, -3.755, 9.592], [14.565, -0.316, 9.592], [6.409, -0.316, 9.592], [10.022, -7.838, 9.585], [1.866, -7.838, 9.585], [10.022, -4.372, 9.586], [1.866, -4.372, 9.586], [12.403, -2.035, 9.549], [4.247, -2.035, 9.549], [8.297, -2.035, 9.475], [0.141, -2.035, 9.475], [10.555, -2.035, 7.832], [2.399, -2.035, 7.832], [12.292, -4.447, 7.738], [4.136, -4.447, 7.738], [12.293, -7.763, 7.739], [4.136, -7.763, 7.739], [14.728, -6.105, 7.79], [6.572, -6.105, 7.79], [10.256, -8.119, 7.498], [2.1, -8.119, 7.498], [10.256, -4.092, 7.498], [2.1, -4.092, 7.498], [14.327, -0.013, 7.513], [6.171, -0.013, 7.513], [14.327, -4.058, 7.513], [6.171, -4.058, 7.513], [13.905, -2.035, 7.35], [5.749, -2.035, 7.35], [8.219, -0.373, 7.348], [0.062, -0.373, 7.348], [8.219, -3.698, 7.348], [0.062, -3.698, 7.348], [9.945, -6.105, 7.154], [1.788, -6.105, 7.154], [12.31, -6.105, 5.717], [4.154, -6.105, 5.717], [16.077, -6.105, 5.688], [7.92, -6.105, 5.688], [10.437, -3.724, 5.5], [2.281, -3.724, 5.5], [10.438, -0.348, 5.5], [2.281, -0.348, 5.5], [14.201, -7.808, 5.519], [6.045, -7.808, 5.519], [14.201, -4.402, 5.519], [6.045, -4.402, 5.519], [8.526, -2.035, 5.574], [0.37, -2.035, 5.574], [12.217, -2.036, 5.59], [4.061, -2.036, 5.59], [10.328, -13.608, 18.614], [12.282, -8.17, 18.138], [15.75, -13.957, 17.763], [14.337, -10.864, 18.627], [17.57, -8.407, 18.708], [21.009, -13.828, 17.53], [19.93, -10.661, 17.573], [23.259, -8.05, 18.744], [8.892, -10.535, 17.848], [9.657, -8.093, 18.834], [11.514, -11.056, 18.745], [14.881, -8.186, 18.842], [13.172, -13.468, 18.767], [17.073, -11.426, 18.651], [20.422, -8.147, 18.674], [18.428, -13.899, 18.615], [22.519, -10.735, 18.628], [23.878, -13.198, 18.668], [8.547, -6.742, 20.991], [10.566, -9.538, 20.959], [14.003, -6.843, 21.007], [12.292, -12.259, 21.07], [16.033, -9.647, 20.982], [19.43, -6.948, 20.987], [17.83, -12.398, 21.038], [21.437, -9.489, 20.962], [23.066, -12.162, 21.039], [11.32, -6.8, 20.91], [13.257, -9.576, 20.9], [16.679, -6.819, 20.891], [15.053, -12.346, 20.94], [18.809, -9.853, 20.622], [22.082, -6.592, 20.7], [20.45, -12.3, 20.084], [24.2, -9.579, 20.903], [9.532, -12.178, 20.929], [10.47, -13.626, 23.299], [12.282, -8.2, 23.299], [15.907, -13.626, 23.299], [14.095, -10.913, 23.299], [17.72, -8.2, 23.299], [21.345, -13.626, 23.299], [19.532, -10.913, 23.299], [23.157, -8.2, 23.299], [8.657, -10.913, 23.299], [9.563, -8.2, 23.299], [11.376, -10.913, 23.299], [15.001, -8.2, 23.299], [13.188, -13.626, 23.299], [16.814, -10.913, 23.299], [20.439, -8.2, 23.299], [18.626, -13.626, 23.299], [22.251, -10.913, 23.299], [24.064, -13.626, 23.299], [8.657, -6.843, 25.623], [10.47, -9.556, 25.623], [14.095, -6.843, 25.623], [12.282, -12.269, 25.623], [15.907, -9.556, 25.623], [19.532, -6.843, 25.623], [17.72, -12.269, 25.623], [21.345, -9.556, 25.623], [23.157, -12.269, 25.623], [11.376, -6.843, 25.623], [13.188, -9.556, 25.623], [16.814, -6.843, 25.623], [15.001, -12.269, 25.623], [18.626, -9.556, 25.623], [22.251, -6.843, 25.623], [20.439, -12.269, 25.623], [24.064, -9.556, 25.623], [9.564, -12.269, 25.623]]}, "notes_on_the_results": {"warnings": ["The ceramic's top, from which the height is taken, is at its highest O, and 0.29 Å above the bare face's. Of the atoms in its outer 1 Å, 3 of 16 O have risen by 0.14 to 0.54 Å, 2 of 8 Hf have risen by 0.12 to 0.13 Å and 7 of 16 O have sunk by 0.10 to 0.30 Å. The rest have kept their heights within 0.1 Å."]}, "run_times": ["search of a film's placings with PET-MAD (192 atoms): 317 s on 16 vCPUs (AMD EPYC).", "r²SCAN+rVV10 relaxation of a slab, 5 runs (72 to 192 atoms): 38 to 1,526 s each on 16 vCPUs (AMD EPYC).", "r²SCAN+rVV10 levels of a slab (192 atoms): 374 s on 16 vCPUs (Intel Xeon)."]}